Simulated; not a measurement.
{"formula": "Hf4NiP", "space_group": "P4/mcc", "property": "relaxed structure and formation energy", "method": {"name": "r²SCAN", "program": "dft", "known_error": "On alloys and other crystals with few anions or none in our tests, it missed measured formation enthalpies by 0.05 eV per atom and volumes by 1.5% on average. Its competing phases and elements may have used one too. Put on one zero, their energies agreed within 0.13 meV per atom in nine of ten, but about one magnetic run in fifty ended in another state."}, "notes": ["A learned potential took the relaxation's first steps, and DFT finished it. No distortion of lower symmetry was looked for, except any that an order of spins or orbitals brings, so the crystal may be unstable against one.", "The values with spin–orbit coupling rest on a further run, with no atom moved. All the others leave it out.", "The hull is built from a list of measured and predicted phases of these elements, in the same method. Most of those were relaxed by a learned potential and then loosely by DFT, which in a few left the potential's cell as it was.", "In our tests the cohesive energies of 22 transition metals missed by 0.4 eV per atom on average, and a compound carries its elements' errors in proportion.", "The states at the Fermi level are averaged over about 0.1 eV.", "Our list of phases has no other structure of this formula, so none was compared."], "structure": {"cell": {"a": 6.378, "c": 5.25}, "sites": [["Hf", "8m", 0.1575, 0.3366, 0], ["Ni", "2a", 0, 0, 0.25], ["P", "2c", 0.5, 0.5, 0.25]], "relaxed_in": "r²SCAN", "before_relaxation": {"source": "a calculated one from the Materials Project", "space_group": "P4/mcc", "cell": {"a": 6.425, "c": 5.24}, "sites": [["Hf", "8m", 0.1576, 0.3379, 0], ["Ni", "2a", 0, 0, 0.25], ["P", "2c", 0.5, 0.5, 0.25]]}}, "values": {"formation_energy_eV_per_atom": -0.676, "energy_above_hull_meV_per_atom": 64, "cohesive_energy_eV_per_atom": 6.26, "band_gap_eV": 0.0, "states_at_fermi_level_per_eV_per_atom": 0.74, "unenhanced_sommerfeld_coefficient_mJ_per_K2_per_mol_of_atoms": 1.75, "density_g_per_cm3": 12.5, "volume_Å3_per_atom": 17.8, "magnetic_order": "none", "formation_energy_with_spin_orbit_eV_per_atom": -0.68, "band_gap_with_spin_orbit_eV": 0.0, "states_at_fermi_level_with_spin_orbit_per_eV_per_atom": 0.76, "dimensions_of_bonding": 3, "is_polar": false, "nearest_neighbours_Å": {"Ni–Ni": 2.63, "P–P": 2.63, "Hf–Ni": 2.71}, "neighbours": {"Hf": "2 Ni at 2.71 Å, 2 P at 2.75 Å and 11 Hf at 2.89 to 3.42 Å", "Ni": "2 Ni at 2.63 Å and 8 Hf at 2.71 Å", "P": "2 P at 2.63 Å and 8 Hf at 2.75 Å"}, "lowest_mixture_of_other_formulas": [{"formula": "Hf3P", "space_group": "P4_2/n", "share_of_atoms": 0.667, "formation_energy_eV_per_atom": -0.86, "structure_is_from": "the Materials Project"}, {"formula": "HfNi", "space_group": "Cmcm", "share_of_atoms": 0.333, "formation_energy_eV_per_atom": -0.5, "structure_is_from": "the Materials Project"}], "energy_above_that_mixture_meV_per_atom": 64}, "notes_on_the_results": {"notes": ["The formation energy is relative to hcp Hf, ferromagnetic fcc Ni and black P (measured enthalpies start from red P or else from white P, which lies higher).", "The relaxed crystal is itself among the listed phases, one from the Materials Project, and the Materials Project or the COD lists a sample in its space group.", "No lower state came from starting with parallel or opposed spins."]}, "run_times": {"relaxation_and_ground_state": ["r²SCAN single point, 11 runs (12 atoms): from 12 s (144 k-points, light settings) to 72 s (144 k-points, spin-polarised, light settings) on 4 vCPUs, summing to 6.2 min.", "r²SCAN single point (24 atoms, 72 k-points, spin-polarised, light settings): 20 s on 16 vCPUs (AMD EPYC).", "r²SCAN relaxation, 2 runs (12 atoms): 12 s (160 k-points, 5 steps) and 15 s (432 k-points, 4 steps) on 16 vCPUs (AMD EPYC).", "r²SCAN single point with band energies (12 atoms, 200 k-points, bands at 126 k-points): 16 s on 16 vCPUs (AMD EPYC).", "r²SCAN single point with density of states (12 atoms, 108 k-points, 864-point k-mesh for the density of states): 10 s on 16 vCPUs (AMD EPYC).", "r²SCAN+SOC single point with density of states (12 atoms, 108 k-points, 864-point k-mesh for the density of states): 53 s on 16 vCPUs (AMD EPYC).", "Together these used 58 vCPU-minutes."]}}